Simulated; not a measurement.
{"formula": "La3In2Ga3O12", "space_group": "Ia-3d", "property": "phonon spectrum", "method": {"name": "harmonic phonons by finite displacements in r²SCAN", "program": "The DFT code for the forces and phonopy 4.13 for the interpolation, with our own scripts for the force constants and sums", "known_error": "In our tests of r²SCAN on insulators without moments, the highest optical frequency at Γ, without any longitudinal shift, was typically 1.3% from the measured one (91 crystals) and the entropy at 298 K 1.2% (62), with nine in ten within about 6 and 4%, but one soft polar mode was 30% too low."}, "notes": ["The force constants are from frozen waves at 2 distinct wavevectors, on a superlattice that is at least 12 Å across.", "The LO–TO splitting is from Born charges and ε∞ found by perturbation theory with r²SCAN.", "The sums over the modes are given whether or not the crystal survives to each temperature, and leave out anharmonicity and thermal expansion.", "An instability between the calculated wavevectors could be missed, as could a weak one to a uniform strain.", "The Debye temperature is that of a Debye spectrum with the same mean frequency, and can lie far from the usual one, which rests on the sound waves.", "The dispersion's lines are in the reciprocal axes of the conventional cell, and run from Γ up to the wave that doubles the primitive cell. A point with * is interpolated, which is least sure for the lowest branches, and can make a real mode imaginary. At ζ = 0 the longitudinal modes have their shift for that direction. Only the lowest and the highest modes are listed, and … stands for the rest.", "The remaining notes are on the crystal's structure and ground state.", "The gap in r²SCAN is typically 20 to 30% too narrow, by our tests."], "structure": {"cell": {"a": 12.964}, "sites": [["La", "24c", 0.125, 0, 0.25], ["In", "16a", 0, 0, 0], ["Ga", "24d", 0.375, 0, 0.25], ["O", "96h", 0.0319, 0.0552, 0.6552]], "relaxed_in": "r²SCAN", "starting_structure": "a calculated one from the Materials Project"}, "values": {"has_imaginary_modes": false, "highest_frequency_cm-1": 684, "optical_frequencies_at_gamma_cm-1": [75, 75, 75, 79, 79, 79, 95, 95, 95, 99, 99, 99, 102, 102, 102, 102, 104, 104, 105, 105, 105, 105, 107, 107, 107, 112, 112, 112, 121, 121, 124, 124, 124, 127, 127, 127, 137, 137, 140, 140, 140, 148, 148, 148, 154, 154, 154, 161, 161, 161, 163, 163, 163, 167, 170, 170, 170, 172, 172, 172, 180, 180, 180, 182, 182, 182, 185, 185, 186, 197, 197, 197, 201, 201, 201, 211, 211, 211, 219, 219, 219, 221, 221, 221, 232, 232, 233, 242, 242, 242, 259, 259, 259, 260, 260, 260, 272, 272, 272, 272, 272, 272, 284, 284, 284, 286, 286, 286, 288, 288, 292, 292, 292, 293, 299, 302, 302, 302, 307, 307, 307, 308, 308, 316, 316, 323, 328, 334, 334, 334, 340, 340, 340, 340, 340, 340, 343, 343, 343, 347, 347, 347, 347, 347, 347, 355, 365, 365, 365, 365, 365, 368, 368, 368, 376, 376, 376, 384, 384, 401, 418, 418, 418, 422, 422, 426, 426, 426, 435, 435, 435, 441, 441, 441, 447, 447, 447, 453, 453, 465, 465, 465, 468, 468, 471, 471, 471, 482, 512, 523, 523, 523, 539, 539, 539, 540, 540, 540, 548, 548, 548, 560, 560, 560, 566, 566, 566, 586, 586, 592, 592, 592, 593, 593, 610, 610, 610, 615, 615, 615, 647, 647, 662, 662, 662, 662, 664, 664, 664, 667, 667, 667, 671, 675, 675, 675, 684], "frequencies_at_zone_boundary_cm-1": {"H": [69, 69, 69, 69, 69, 69, 70, 70, 70, 70, 72, 72, 99, 99, 99, 99, 99, 99, 102, 102, 102, 102, 117, 117, 117, 117, 117, 117, 118, 118, 118, 118, 132, 132, 132, 132, 132, 132, 135, 135, 135, 135, 135, 135, 139, 139, 146, 146, 146, 146, 146, 146, 157, 157, 161, 161, 161, 161, 170, 170, 170, 170, 170, 170, 182, 182, 190, 190, 190, 190, 190, 190, 199, 199, 205, 205, 205, 205, 205, 205, 211, 211, 211, 211, 229, 229, 229, 229, 229, 229, 251, 251, 251, 251, 251, 251, 267, 267, 274, 274, 274, 274, 274, 274, 280, 280, 280, 280, 289, 289, 289, 289, 289, 289, 305, 305, 305, 305, 305, 305, 320, 320, 320, 320, 320, 320, 320, 320, 320, 320, 324, 324, 327, 327, 327, 327, 327, 327, 343, 343, 343, 343, 343, 343, 348, 348, 348, 348, 350, 350, 351, 351, 351, 351, 351, 351, 402, 402, 402, 402, 402, 402, 415, 415, 415, 415, 415, 415, 433, 433, 433, 433, 441, 441, 441, 441, 441, 441, 455, 455, 458, 458, 458, 458, 458, 458, 481, 481, 481, 481, 481, 481, 522, 522, 522, 522, 540, 540, 540, 540, 561, 561, 561, 561, 561, 561, 563, 563, 563, 563, 563, 563, 591, 591, 608, 608, 608, 608, 608, 608, 646, 646, 657, 657, 657, 657, 657, 657, 658, 658, 658, 658, 658, 658, 676, 676, 676, 676, 676, 676]}, "dispersion_cm-1": {"(ζ, 0, 0)": {"ζ = 0": [0, 0, 0, 75, 75, 76, 79, 79, 79, 95, 95, 95, 99, 99, 99, 102, 102, 102, 102, 104, 104, 105, 105, 105, 105, 107, 107, 107, 112, 112, 113, "…", 664, 664, 667, 667, 667, 671, 675, 675, 675, 684], "ζ = 1/2*": [38, 38, 71, 74, 74, 77, 78, 80, 80, 81, 87, 87, 87, 93, 93, 94, 98, 101, 101, 101, 108, 108, 109, "…", 671, 672, 674, 674, 676, 682], "ζ = 1": [69, 69, 69, 69, 69, 69, 70, 70, 70, 70, 72, 72, 99, 99, 99, 99, 99, 99, 102, 102, 102, 102, 117, 117, 117, 117, 117, 117, 118, 118, 118, 118, 132, 132, 132, 132, 132, 132, 135, 135, 135, 135, 135, 135, 139, 139, 146, 146, 146, 146, 146, 146, 157, 157, 161, 161, 161, 161, 170, 170, 170, 170, 170, 170, 182, 182, "…", 608, 608, 608, 608, 608, 608, 646, 646, 657, 657, 657, 657, 657, 657, 658, 658, 658, 658, 658, 658, 676, 676, 676, 676, 676, 676]}, "(ζ, ζ, 0)": {"ζ = 0": [0, 0, 0, 75, 75, 76, 79, 79, 79, 95, 95, 95, 99, 99, 99, 102, 102, 102, 102, 104, 104, 105, 105, 105, 105, 107, 107, 107, 112, 112, 113, "…", 664, 664, 667, 667, 667, 671, 675, 675, 675, 684], "ζ = 1/4*": [27, 32, 54, 71, 77, 78, 78, 79, 82, 87, 93, 93, 93, 94, 94, 97, "…", 671, 673, 675, 677, 683], "ζ = 1/2*": [53, 53, 61, 61, 82, 82, 83, 83, 85, 85, 88, 88, 92, 92, 93, 93, 102, 102, 103, 103, 104, 104, 110, 110, 111, 111, 113, 113, 118, 118, "…", 663, 663, 669, 669, 671, 671, 674, 674, 681, 681]}, "(ζ, ζ, ζ)": {"ζ = 0": [0, 0, 0, 75, 75, 76, 79, 79, 79, 95, 95, 95, 99, 99, 99, 102, 102, 102, 102, 104, 104, 105, 105, 105, 105, 107, 107, 107, 112, 112, 113, "…", 664, 664, 667, 667, 667, 671, 675, 675, 675, 684], "ζ = 1/2*": [67, 67, 67, 67, 73, 73, 73, 73, 88, 88, 88, 88, 92, 92, 92, 92, 103, 103, 103, 103, 115, 115, 115, 115, 115, 115, 115, 115, 119, 119, 119, 119, 123, 123, 123, 123, 124, 124, 124, 124, 130, 130, 130, 130, 148, 148, 148, 148, 148, 148, 148, 148, 153, 153, 153, 153, 162, 162, 162, 162, 184, 184, 184, 184, "…", 645, 645, 645, 645, 656, 656, 656, 656, 656, 656, 656, 656, 670, 670, 670, 670, 679, 679, 679, 679], "ζ = 1": [69, 69, 69, 69, 69, 69, 70, 70, 70, 70, 72, 72, 99, 99, 99, 99, 99, 99, 102, 102, 102, 102, 117, 117, 117, 117, 117, 117, 118, 118, 118, 118, 132, 132, 132, 132, 132, 132, 135, 135, 135, 135, 135, 135, 139, 139, 146, 146, 146, 146, 146, 146, 157, 157, 161, 161, 161, 161, 170, 170, 170, 170, 170, 170, 182, 182, "…", 608, 608, 608, 608, 608, 608, 646, 646, 657, 657, 657, 657, 657, 657, 658, 658, 658, 658, 658, 658, 676, 676, 676, 676, 676, 676]}}, "density_of_states": {"bin_width_cm-1": 40, "percent_of_modes": [0, 3, 10, 10, 8, 6, 7, 9, 10, 3, 5, 7, 1, 6, 4, 3, 7, 0]}, "mean_frequency_cm-1": 327, "mean_frequency_by_element_cm-1": {"La": 139, "In": 176, "Ga": 246, "O": 419}, "debye_temperature_of_the_mean_frequency_K": 627, "widest_gap_cm-1": 10, "branch_groups": [{"branches": 192, "range_cm-1": [0, 512], "kinetic_energy_percent": {"O": 52, "La": 19, "Ga": 17, "In": 12}}, {"branches": 48, "range_cm-1": [522, 684], "kinetic_energy_percent": {"O": 91}}], "zero_point_energy_meV_per_atom": 60.8, "vibrational_free_energy_meV_per_atom": {"50 K": 61, "100 K": 59, "200 K": 49, "298 K": 31, "600 K": -60, "1000 K": -238}, "vibrational_entropy_J_per_K_mol_atoms": {"50 K": 1.3, "100 K": 5.2, "200 K": 13.7, "298 K": 20.9, "600 K": 36.2, "1000 K": 48.5}, "isochoric_heat_capacity_J_per_K_mol_atoms": {"50 K": 3.1, "100 K": 8.5, "200 K": 16.1, "298 K": 19.8, "600 K": 23.4, "1000 K": 24.4}, "isochoric_specific_heat_at_298_K_J_per_g_K": 0.378, "mean_on_site_force_constant_N_per_m": {"La": 195, "In": 267, "Ga": 339, "O": 186}, "rms_displacement_along_one_axis_at_298_K_Å": {"La": 0.068, "In": 0.065, "Ga": 0.066, "O": 0.078}, "rms_displacement_along_one_axis_at_0_K_Å": {"La": 0.032, "In": 0.032, "Ga": 0.036, "O": 0.055}}, "ground_state": {"method": "r²SCAN", "program": "dft", "energy_above_hull_meV_per_atom": 0, "magnetic_order": "none"}, "notes_on_the_results": {"notes": ["The optical frequencies at Γ are without the shift of the longitudinal modes, which takes none above the highest.", "The zone's boundary is listed only where a wave doubles the cell. The softest mode there has 44% of its kinetic energy on La, 25% on In, 17% on Ga and 13% on O."]}, "run_times": {"this_property": ["r²SCAN single point, 19 runs: from 31 s (80 atoms, 32 k-points) to 4.1 min (160 atoms, 16 k-points) on 16 vCPUs, summing to 42 min.", "r²SCAN DFPT permittivity and Born charges with their ground state (80 atoms, 2×2×2 k-mesh, further k-points of its own for the field's response): 95 s on 16 vCPUs (Intel Xeon).", "phonopy, phonon spectrum and thermal properties from given force constants (80 atoms): 10 s on 4 vCPUs (AMD EPYC).", "phonopy, phonon density of states from given force constants (80 atoms): 3 s on 4 vCPUs (AMD EPYC).", "phonopy, phonon dispersion from given force constants (80 atoms): 3 s on 4 vCPUs (AMD EPYC).", "Together these used 12 vCPU-hours."]}}